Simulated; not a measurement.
{"formula": "Cs2KCrCl6", "space_group": "Fm-3m", "property": "magnetic ground state among collinear orders", "method": {"name": "r²SCAN+U+rVV10 (U = 1 eV on Cr)", "program": "dft", "known_error": "On oxides and halides with a U in our tests, it told rightly whether a magnet has a net moment or is an antiferromagnet in 158 of 184, missed measured ordered moments by 0.3 μB on average, and gave an order to 10 of 11 that really have none. Its competing phases and elements may have used any of our builds. Put on one zero, their energies agreed within 0.13 meV per atom in nine of ten, but about one magnetic run in fifty ended in another state."}, "notes": ["The moments are spins alone, and a site's is that within a sphere whose radius is about 0.4 of its atom's shortest bond.", "In our tests on five chlorides and bromides, the gap in r²SCAN with a U was up to 1.5 eV too narrow."], "caution": "Some of these results are doubtful; see the notes after them.", "structure": {"cell": {"a": 10.567}, "sites": [["Cs", "8c", 0.25, 0.25, 0.25], ["K", "4a", 0, 0, 0], ["Cr", "4b", 0.5, 0.5, 0.5], ["Cl", "24e", 0.2771, 0, 0]], "relaxed_in": "r²SCAN+U+rVV10 (U = 1 eV on Cr)", "starting_structure": "a calculated one from the Materials Project"}, "values": {"magnetic_order": "antiferromagnetic", "kind_of_order_is_decided_in_this_method": true, "net_moment_μB_per_formula_unit": 0.0, "site_moments_μB": {"Cr": [2.73, -2.73]}, "list_of_orders": [{"order": "the ground state's order (spins opposed in half of the Cr–Cr pairs at 7.47 Å)", "energy_meV_per_magnetic_atom": -0.7}, {"order": "spins opposed in 2/3 of the Cr–Cr pairs at 7.47 Å", "energy_meV_per_magnetic_atom": -0.6}, {"order": "parallel spins", "energy_meV_per_magnetic_atom": 0}, {"order": "no moments", "energy_meV_per_magnetic_atom": 3606}]}, "ground_state": {"method": "r²SCAN+U+rVV10", "program": "dft", "energy_above_hull_meV_per_atom": 0}, "notes_on_the_results": {"notes": ["By their coarse meshes of k-points, the list's energies can be several meV off.", "Spins are opposed in half of the Cr–Cr pairs at 7.47 Å and in all at 10.57 Å. The spins form alternating (111) layers, 6.1 Å apart. With its spins parallel, the net moment is 3.00 μB per formula unit, which counts the spin outside the spheres too. The spins lie 7.5 Å or more apart and hardly couple, so they would be paramagnetic at all but the lowest temperatures.", "This is the lowest state found from four collinear starts. The list's distances and energies, per Cr, are from rougher runs with fewer k-points, on the structure relaxed from parallel spins. With the full k-points, and relaxed only where that promised a gain, this state lies 0.6 meV per Cr below parallel spins. Relaxing this order promised next to no gain, so its structure is the one to which the parallel start relaxed. In the list, the state at +3606 is a metal."]}}